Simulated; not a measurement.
{"formula": "NiVF6", "space_group": "P-1", "property": "refractive index and optical absorption", "method": {"name": "r²SCAN+U by independent particles, moved to HSE06's gap, without excitons, local fields, phonons or spin–orbit coupling", "program": "dft", "known_error": "We have no test on magnets, and in our tests on 54 other crystals with direct gaps over 1.2 eV, it missed the refractive index measured below the gap by 3% on average."}, "notes": ["The onsets share the error of HSE06's gap. In our tests on 44 magnetic insulators of 3d metals, HSE06 missed the measured gap, mostly an edge of absorption, by 0.7 eV on average, and was usually too wide.", "The remaining notes are on the crystal's structure and ground state.", "The crystal's structure is within 0.1 Å of space group R-3.", "In our tests on five chlorides and bromides, the gap in r²SCAN with a U was up to 1.5 eV too narrow. We have tested no fluoride, whose gap may be several eV too narrow.", "r²SCAN+U can choose the wrong magnetic order, or give one to a crystal that really has none.", "With a U, an order of the d orbitals can distort a crystal far more than it really does."], "caution": "Some of these results are doubtful; see the notes after them.", "values": {"refractive_index_at_long_wavelengths": 1.64, "electronic_permittivity": 2.7, "refractive_index_at_589_nm": 1.67, "refractive_index_at_589_nm_by_polarisation": {"at 46° from c": 1.66, "at 34° from a": 1.67, "at 44° from c": 1.69}, "birefringence_at_long_wavelengths": 0.029, "birefringence_at_589_nm": 0.031, "abbe_number": 31, "onset_of_direct_absorption_at_1_per_μm_eV": 3.39, "onset_above_band_gap_eV": 0.1, "onset_of_direct_absorption_at_10_per_μm_eV": 4.77, "direct_absorption_at_589_nm_per_μm": 0, "efficiency_of_an_ideal_solar_cell_0.5_μm_thick_by_direct_absorption_percent": 0.6}, "structure": {"cell": {"a": 4.961, "b": 4.977, "c": 5.298, "alpha": 89.74, "beta": 62.12, "gamma": 60.35}, "sites": [["Ni", "1a", 0, 0, 0], ["V", "1g", 0, 0.5, 0.5], ["F", "2i", 0.1201, 0.141, 0.2649], ["F", "2i", 0.1266, 0.2608, 0.7432], ["F", "2i", 0.4791, 0.3783, 0.2542]], "relaxed_in": "r²SCAN+U (U = 2.4 eV on Ni and 1 eV on V)", "starting_structure": "a calculated one, made by putting other elements into a structure from the Materials Project or the Crystallography Open Database and relaxing it with the learned potential PET-OMat"}, "ground_state": {"method": "r²SCAN+U", "program": "dft", "energy_above_hull_meV_per_atom": 0, "magnetic_order": "antiferromagnetic"}, "notes_on_the_results": {"notes": ["Every transition is moved up by 1.88 eV, which makes the least direct gap 3.32 eV, as in HSE06. The band gap in HSE06 is 3.29 eV, and without phonons nothing is absorbed between the two.", "The transition across r²SCAN+U's least direct gap is forbidden or nearly so: its Kane energy 2|p|²/m is under 0.01 eV. No transition at that point up to 3.0 eV higher has a mean Kane energy of 1 eV.", "The polarisations' onsets lie close together: their spread, from where one reaches 1 per μm to where all do, is 0.07 eV.", "Up to 10 eV, the mean ε₂, smoothed, has 5 peaks, of which the lowest in energy and the most prominent are 0.77 at 4.8 eV, 1.6 at 5.7 eV, 2.1 at 6.5 eV and 2.9 at 7.3 eV.", "The shift exceeds the gap that it corrects, so the strength of the absorption near the edge is uncertain. Where that absorption is strong, the index is uncertain too, even at long wavelengths. In a magnet one shift for all transitions is crude, and those within an ion's own shell, which colour many such crystals, are missing.", "The remaining notes are on the crystal's structure and ground state.", "The crystal's relaxation began in space group R-3 with 8 atoms in the primitive cell, and didn't keep that symmetry."]}, "run_times": {"this_property": ["HSE06 single point with band energies (16 atoms, 48 k-points, bands at 4 k-points, spin-polarised): 67 s on 16 vCPUs (AMD EPYC).", "r²SCAN+U single point with independent-particle optics, 2 runs (16 atoms, 256 k-points, spin-polarised): 1.7 min (1 k-point for the optics, 41 empty bands) and 23 min (64 empty bands) on 16 vCPUs (AMD EPYC).", "Together these used 7.0 vCPU-hours."]}}